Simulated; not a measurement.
{"formula": "HfNi4As2", "space_group": "P4_2/mnm", "property": "optical response and colour of a metal", "method": {"name": "r²SCAN", "program": "dft", "known_error": "In our tests on 21 metals, its reflectance near 633 nm missed the measured one by 4 percentage points in the median, but by 19 to 28 in copper, TiN and AuAl₂, and in an earlier test by 38 in VN."}, "notes": ["The spectrum is that of independent particles, without local fields or spin–orbit coupling. The free electrons' damping isn't calculated, but taken as 0.1 eV. The transitions between bands are smeared by 0.1 eV, and their lifetimes, which would smooth peaks and dips, are left out.", "A reflectance is a flat surface's at normal incidence, and the colour is that of its mirror reflection in daylight. They and ε are means over polarisations. The film is free-standing and has that mean ε, and the sunlight is AM1.5G. The sphere is far smaller than the wavelength, and a value for a range is a mean over photon energy.", "The lowest plasmon is taken as the first energy at which ε₁ rises through zero with an ε₂ under 2, or under 5 if that zero is sharp. The strongest peak of energy loss can lie far higher. Over 8 eV ε₁ often grazes zero, so the plasmon can be many eV wide, and another zero could have counted. Its energy hasn't been tested against measurement."], "values": {"unscreened_plasma_energy_of_free_electrons_eV": 3.38, "least_unscreened_plasma_energy_over_polarisations_eV": 3.08, "polarisation_of_plasmon_and_onset": "along c", "lowest_plasmon_eV": 19.3, "interband_onset_eV": null, "reflectance_percent": {"450 nm": 43, "550 nm": 45, "633 nm": 44, "650 nm": 45}, "permittivity_at_633_nm": {"ε1": 1.4, "ε2": 13}, "interband_ε2": {"0.5 eV": 68, "0.75 eV": 54, "1 eV": 36, "1.25 eV": 25, "1.5 eV": 20, "2 eV": 13, "3 eV": 12, "5 eV": 9.2}, "colour_CIELAB": {"L*": 73, "a*": -1, "b*": 2, "C*": 2}, "sunlight_absorbed_by_an_opaque_piece_percent": 45, "daylight_through_a_10_nm_film_percent": 32, "width_of_hyperbolic_range_eV": 0.0, "absorption_of_a_small_sphere_in_water_um2_per_um3": {"400 to 700 nm": 17, "700 to 1350 nm": 6.6}, "mean_interband_ε2_from_800_to_2500_nm": 39}, "structure": {"cell": {"a": 7.003, "c": 3.716}, "sites": [["Hf", "2a", 0, 0, 0], ["Ni", "8i", 0.1564, 0.5899, 0], ["As", "4f", 0.2833, 0.2833, 0]], "relaxed_in": "r²SCAN", "starting_structure": "a calculated one from the Materials Project"}, "ground_state": {"method": "r²SCAN", "program": "dft", "energy_above_hull_meV_per_atom": 12, "magnetic_order": "none"}, "notes_on_the_results": {"notes": ["The DFT code found the electrons' ground state again for the spectrum, with its own PAW datasets, at the structure that an earlier build had relaxed. The spectrum's ε₁ includes, at each photon energy, the part from the empty bands above those that are summed, and from the atoms' cores where their datasets allow that.", "The free electrons' plasma energy is 3.38 eV (3.1 across c and 3.9 along c). The plasmon is given for light polarised along c, where the crystal conducts best. That polarisation's ε₁ first rises through zero at 1.85 eV, but with an ε₂ of 10 that is too damped to count as a plasmon. The lowest zero that is sharp, or has little loss, is the plasmon at 19.30 eV.", "For light polarised along c, the ε₂ of the transitions between bands is already over 1 at 0.3 eV, the lowest energy that is looked at, so no onset is given. A clear window, in which it stays under 1 just above the plasmon, is looked for only where the plasmon lies under 5 eV.", "At 633 nm, depending on the polarisation, it reflects 47% across c and 40% along c, a contrast of 7 points.", "The absorption of a small sphere of it in water has no strong, clear peak between 0.5 and 5 eV, but rises to 42 μm² per μm³ by 5 eV. The sphere's plasmon needs ε₁ near −3.5 and a small ε₂.", "From 7.34 eV to 8 eV, the highest that is looked at, ε₁ is negative for one polarisation and positive for another, and that is the widest of several such stretches. But to count as hyperbolic it has to be larger in size than ε₂ in both, and no such range is 0.05 eV wide. Within that stretch it comes nearest at 7.75 eV, where ε is −0.96 + 7.4i across c and 0.82 + 6.4i along c."]}, "run_times": {"this_property": ["r²SCAN single point with independent-particle optics (14 atoms, 288 k-points, 110 empty bands, k·p interpolation between 72 of the k-points): 30 s on 16 vCPUs (Intel Xeon)."]}}